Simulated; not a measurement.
{"material": "amorphous In₇₅Si₁₉Sn₆ oxide", "nominal_atomic_percent": {"In": 28.57, "O": 61.9, "Si": 7.24, "Sn": 2.29}, "how_its_cells_were_made": "The learned potential PET-MAD-S 1.6 cooled 6 melts of about 98 atoms (starting temperature 3100 to 4100 K) at 68 to 90 K/ps, with its pressure corrected to DFT's, to 45% of their starting temperature, and then to 300 K in a few ps. VASP, in r²SCAN+rVV10 without spin, then relaxed each glass's atoms and volume at 0 K. Springs kept the hot anions from pairing. So fast a quench leaves more disorder than a real glass has, and the composition may really crystallise or unmix.", "cells": 6, "density": {"method": "The volume that VASP's r²SCAN+rVV10 gave after the learned potential's quench.", "known_error": "It was 4% from the measured density (root mean square) in 45 oxide glasses and dense films.", "g_per_cm3": 6.15}, "thermal_conductivity": {"method": "Calculated by the harmonic theory of Allen and Feldman, in r²SCAN+rVV10 without spin, by our plane-wave PAW DFT code. That relaxed each cell's atoms again at its volume, to 0.003 eV/Å, and found its force constants by perturbation theory, at 500 eV and Γ. They were interpolated to 4×4×4 wavevectors, with the long-ranged forces of the Born charges. A mode's diffusivity sums its couplings to the others by the heat flux, and we gave that sum's delta function a Gaussian's standard deviation of 1.1 meV, which is four spacings of the lower half of the modes. The modes have Bose–Einstein statistics, and the structure is frozen at every temperature. Anharmonicity, the long free paths of sound waves, any electrons' heat and a film's interfaces are left out.", "known_error": "It usually reads low, and it failed its check on films. For about 55 bulk oxide glasses at room temperature, it gave a median 0.8 of the measured value, and 0.65 to 1.1 for eight in ten. About a quarter of those were measured as diffusivities, which we multiplied by our own heat capacities. For 19 oxide and nitride films the median was 0.8 too, but that range was 0.5 to 1.6, and it predicted the changes between one laboratory's films no better than assuming none. In–Zn and In–Ga–Zn oxides read 0.45 to 0.75, and no oxide of Hf or Zr could be checked. Other temperatures are nearly unchecked, and the cold values can be much lower still, as Si₃N₄'s was at 100 K.", "numerical_tests": "In tests on three to fourteen oxide cells each, other k-points, a higher cutoff or HSE06 moved the value at 300 K by under 2%. Twice the atoms moved Al₂O₃'s by 2%, and SiO₂'s by −1 ± 8%. VASP's force constants, with our own sum, agreed within 3% in two cells.", "cautions": ["Some of these results are doubtful; see the notes after them."], "at_300_k_w_per_m_k": 0.713, "its_standard_error_over_the_cells": 0.01, "by_cell_at_300_k_w_per_m_k": {"1": 0.716, "2": 0.754, "3": 0.717, "4": 0.714, "5": 0.697, "6": 0.677}, "thermal_diffusivity_at_300_k_mm2_per_s": 0.295, "by_temperature_w_per_m_k": {"100 K": 0.41, "150 K": 0.534, "200 K": 0.617, "250 K": 0.673, "300 K": 0.713, "400 K": 0.761, "500 K": 0.787, "600 K": 0.803}, "notes_on_the_results": {"cautions": ["In cell 2, the Bragg reflections are near or over our limit for a glass, so there may be some crystalline order.", "In cell 5, some interpolated modes away from Γ are imaginary, and are left out."]}}, "minimum_thermal_conductivity": {"method": "Cahill and Pohl's formula, for comparison, with the speeds of sound from Voigt's averages of VASP's r²SCAN+rVV10 elastic constants. For those a learned potential proposed how the ions follow a strain.", "known_error": "For about 75 oxides and nitrides, the value at 300 K was a median 1.0 times the measured one, and 0.7 to 1.6 for eight in ten. Such cells' Young's moduli average about a fifth under the measured ones, so the speeds are probably a tenth low.", "longitudinal_and_transverse_speeds_km_per_s": [4.99, 2.55], "at_300_k_w_per_m_k": 0.92, "at_high_temperature_w_per_m_k": 1.0}, "thermodynamics": {"method": "Our harmonic sums over the same r²SCAN+rVV10 modes of our DFT code, at constant volume.", "known_error": "They weren't checked against measurements. They leave out anharmonicity, expansion, the glass transition and the configurational entropy.", "heat_capacity_j_per_g_k": {"100 K": 0.173, "150 K": 0.252, "200 K": 0.313, "250 K": 0.359, "300 K": 0.393, "400 K": 0.438, "500 K": 0.465, "600 K": 0.481}, "vibrational_entropy_at_300_k_j_per_k_and_mole_of_atoms": 20.5, "zero_point_energy_mev_per_atom": 70.0}, "vibrations": {"method": "Our sums over the same harmonic r²SCAN+rVV10 modes and Allen–Feldman diffusivities of our DFT code, with the cells pooled. A participation ratio is 1 where all atoms share a mode's energy equally.", "known_error": "They weren't checked against measurements. In four cells of various glasses, VASP's wavenumbers agreed within about 5 cm⁻¹ (root mean square). So small a cell describes the lowest band poorly, and overstates a localised mode's participation ratio.", "columns": ["per cent of the modes", "their mean diffusivity in mm²/s", "per cent of the conductivity at 300 K", "their mean participation ratio at Γ", "per cent of the infrared intensity at Γ, by the Born charges of every cell"], "by_wavenumber_per_cm": {"0 to 100": [10.6, 0.523, 25.0, 0.24, 1.5], "100 to 200": [20.2, 0.382, 33.7, 0.33, 7.1], "200 to 300": [14.9, 0.244, 14.7, 0.36, 12.6], "300 to 400": [12.5, 0.207, 9.3, 0.29, 13.9], "400 to 500": [12.4, 0.216, 8.4, 0.27, 18.8], "500 to 600": [12.4, 0.193, 6.3, 0.24, 13.8], "600 to 700": [6.4, 0.122, 1.8, 0.11, 5.1], "700 to 800": [1.6, 0.016, 0.0, 0.04, 1.8], "800 to 900": [3.9, 0.057, 0.3, 0.07, 9.4], "900 to 1000": [4.0, 0.1, 0.4, 0.08, 12.4], "1000 to 1100": [0.9, 0.058, 0.0, 0.03, 3.3], "1100 to 1200": [0.1, 0.042, 0.0, 0.02, 0.4]}}, "dielectric_response": {"method": "Perturbation theory in r²SCAN+rVV10 by our DFT code, on a shifted 2×2×2 mesh, with the ions' part from the harmonic modes at Γ. One soft mode can dominate that part in a cell, so these are medians over every cell.", "known_error": "These weren't themselves checked against measurements. In 356 oxide cells both constants were a median 2% above those of a method in VASP, whose static constant erred by about 25% against measured oxides. That one was 1.6 to 1.8 times too high for five of nine films with much La or Zr, and only 0.4 to 0.6 of the four highest measured constants, those of Nb₂O₅, SrTa₂O₆, LaLuO₃ and a bismuth borate.", "electronic_dielectric_constant": 4.02, "static_dielectric_constant": 14.1, "mean_born_charges_e": {"In": 3.28, "O": -2.04, "Si": 3.27, "Sn": 3.96}}, "run_times": ["r²SCAN+rVV10 relaxation, perturbation theory with a field and Allen–Feldman sums in our DFT code, 6 runs (97 to 100 atoms): 527 to 630 s each on 16 vCPUs (AMD EPYC)."]}